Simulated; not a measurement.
{"material": "amorphous SiO₂/largely crystalline HfO₂ with an oxide layer of 50% Rb and 50% Sr, at 10.9×10¹⁴ cations/cm²", "family": "thinner and thicker dipole layers between amorphous silica and largely crystalline hafnia", "design": {"dopant": "Rb", "codopant": "Sr", "share": 50, "cations": 12}, "added_cations_1e14_per_cm2": {"Rb": 5.44, "Sr": 5.44}, "method": "Learned potentials made this structure. NEP89 quenched the two films, and PET-MAD relaxed them, and then, with every mass set to 25 u, melted the middle of the stack at 5000 K, held it at 3200 K for 4.5 ps, cooled it to 1400 K in 9 ps and then to 100 K, and relaxed it. r²SCAN at 500 eV (PAW, Γ point, dipole correction) then relaxed it for up to 12 steps, towards 0.12 eV/Å. Atoms tagged 0 stayed where the potentials put them, and those tagged 2 moved as one body. The undoped stacks' and crystalline oxides' values were calculated beforehand in the DFT code, with the same PAW files. A threshold shift is the vacuum step of a blank, which is the same stack with a layer of HfO₂, less this stack's. The blank's layer has as many cations as this one. What HSE06 adds to the blank is taken from a blank with eight. No cell was tested for whether bonds still join the silica to the hafnia.", "check_against_measurements": "At this dose the method failed its check. With La, Al and Y, mean shifts from the blank were 0.37 V off, where predicting no shift gives 0.29, though the three came out in the measured order. From the stack with no layer, which wasn't the check's zero, they were 0.20 V off. The measured values were interpolated or scaled from other doses, and the other elements and quantities are unchecked at this one. No measured shift was compared for Rb. Measured with Sr alone, in other stacks: the most negative of five caps of unknown dose (Kirsch et al., Applied Physics Letters, 2008), whose shifts were 0.25 to 0.6 V in size (Sivasubramani et al., VLSI Symposium 2007).", "limits": "There is no silicon channel, gate metal or fixed charge, and the layer was put at the interface by hand. The potentials have no explicit long-range electrostatics. PET-MAD's energies favour large dipoles more than r²SCAN's do, so it probably exaggerates differences between layers. The slab's free faces can set its gap. The melt's height is fixed by an assumed volume for each oxide, which the added thickness mostly repeats.", "note": "This is one small glass. Its step scatters from glass to glass by 0.6 to 1.2 V, depending on the layer, so only the mean of many is a prediction. A state's shares are as the DFT code divides it among the atoms, and another division would give other shares.", "zero_of_the_shifts": "The blank only adds HfO₂ to HfO₂, which should shift nothing, yet its vacuum step lies 0.41 ± 0.05 V from that of the stack with no layer, for an unknown cause. So the zero of these shifts is unsure by about that much, and those from the blank were mostly more negative than the measured ones.", "threshold_shift_of_all_cells_V": {"mean": -2.36, "standard_error": 0.113, "cells": 120, "mean_from_the_stack_with_no_layer": -1.944}, "r2SCAN": {"vacuum_step_hafnia_less_silica_eV": 3.776, "slab_gap_eV": 0.34, "highest_filled_state_shares": {"Si": 0.0, "O": 0.95, "Hf": 0.04, "Sr": 0.0, "Rb": 0.0}, "lowest_empty_state_shares": {"Si": 0.23, "O": 0.69, "Hf": 0.0, "Sr": 0.07, "Rb": 0.01}, "threshold_shift_V": -5.712, "largest_force_left_eV_per_angstrom": 0.078, "dopants": {"Rb": {"effective_coordination_number": 4.67, "oxygen_bond_angstrom": 2.826, "share_of_its_oxygens_on_Si": 0.65, "share_of_its_oxygens_on_Hf": 0.46}, "Sr": {"effective_coordination_number": 4.28, "oxygen_bond_angstrom": 2.443, "share_of_its_oxygens_on_Si": 0.52, "share_of_its_oxygens_on_Hf": 0.57}}, "Si_O_Si_bridges": 42, "oxygens_on_one_Si": 12, "O_O_bonds": 0}, "structure_from_the_learned_potentials": {"cell_angstrom": [10.5, 10.5, 31.0], "elements": "Si O Si Si Si O O Si O O Si O O O O O Si O Si O O O O Si O Si Si O O O O Si O O O Si Si Si O O O Si Si Si Si O Si O O O O O O Si O O Si O O O O O O O O O Si O O Si O O Hf Hf O O O O Hf O Hf O O O O O O O Hf O O O O Hf Hf O O O Hf Hf O O Hf Hf O O O Hf O O O O O O O Hf Hf O Hf O O O O O O O O Hf O Hf O Hf Hf O O Hf O Hf O Hf O Hf Hf O Sr Sr O Rb Sr O Rb O O Rb O Sr Sr Sr O O Rb O O Rb Rb", "tags": "000101000001100001110101011000110100001110110110101011000011010011101011212221211122111211212222122122212211221122212211112211121211211221221111111111111111111111111", "positions_angstrom": [[4.517, 4.554, 6.367], [3.075, 4.313, 7.061], [4.161, 9.939, 6.384], [4.102, 1.689, 14.556], [8.043, 7.101, 6.45], [4.007, 0.74, 10.476], [4.951, 3.144, 5.711], [3.866, 0.668, 8.865], [1.1, 3.578, 8.727], [8.564, 9.489, 8.816], [5.426, 1.963, 6.728], [10.477, 9.487, 10.613], [9.93, 0.029, 13.045], [9.339, 2.092, 8.456], [1.422, 2.11, 6.62], [8.844, 5.83, 5.854], [1.598, 0.598, 7.201], [5.667, 1.759, 14.944], [3.026, 1.575, 11.552], [8.078, 8.177, 11.11], [9.036, 8.365, 6.512], [4.027, 5.196, 11.67], [6.899, 2.22, 7.293], [7.063, 7.787, 15.171], [2.257, 0.732, 8.679], [5.122, 6.37, 11.31], [9.258, 8.567, 10.054], [7.51, 6.721, 7.948], [4.508, 1.939, 8.082], [8.569, 0.456, 6.559], [4.356, 7.741, 11.581], [7.937, 6.989, 12.266], [5.689, 4.797, 7.474], [1.04, 3.996, 15.597], [2.621, 10.382, 6.165], [6.006, 6.187, 8.246], [9.541, 4.578, 6.569], [8.461, 1.982, 7.074], [3.475, 3.182, 15.056], [5.594, 6.115, 9.778], [10.075, 7.063, 9.834], [9.264, 9.726, 7.349], [2.552, 4.55, 11.727], [10.154, 4.061, 16.544], [1.624, 3.633, 7.174], [1.61, 0.799, 11.674], [0.59, 10.051, 12.11], [5.227, 0.574, 5.913], [9.297, 6.058, 12.099], [0.638, 4.596, 6.31], [1.75, 2.566, 19.902], [5.017, 7.252, 7.526], [1.55, 8.816, 12.535], [2.409, 4.43, 14.833], [9.304, 4.631, 8.203], [4.519, 5.859, 5.376], [5.155, 7.275, 5.899], [0.322, 10.137, 7.393], [7.712, 9.113, 15.77], [3.9, 1.684, 12.887], [6.736, 7.377, 5.515], [6.546, 6.159, 12.108], [4.384, 8.617, 5.478], [4.37, 9.854, 8.024], [7.953, 7.638, 13.707], [9.854, 4.131, 10.565], [10.273, 5.731, 10.837], [8.979, 3.137, 6.052], [1.986, 4.343, 13.214], [10.008, 3.449, 9.088], [1.427, 5.637, 11.036], [5.512, 8.114, 14.86], [3.702, 2.945, 24.103], [1.944, 6.467, 21.448], [8.945, 1.534, 23.618], [3.704, 1.572, 25.578], [1.955, 4.063, 23.801], [1.769, 10.414, 19.919], [0.203, 2.948, 24.099], [7.182, 4.244, 17.917], [5.526, 1.438, 21.5], [1.811, 7.906, 19.994], [5.451, 1.534, 23.617], [3.7, 6.832, 25.549], [8.872, 5.313, 19.712], [0.173, 0.181, 21.912], [7.134, 0.192, 21.353], [1.957, 9.319, 23.789], [5.448, 6.703, 21.44], [3.941, 0.287, 21.04], [7.203, 4.393, 25.622], [1.713, 5.248, 19.709], [3.699, 4.39, 25.624], [0.206, 8.203, 24.07], [5.451, 5.541, 25.187], [8.951, 4.06, 23.807], [10.458, 3.384, 17.971], [3.708, 9.629, 25.608], [8.955, 0.278, 25.195], [0.199, 9.262, 20.495], [5.45, 4.06, 23.812], [0.205, 4.393, 25.616], [7.205, 8.199, 24.074], [7.15, 4.062, 20.291], [0.202, 6.832, 25.541], [5.448, 6.788, 23.595], [3.716, 5.558, 21.603], [8.942, 6.595, 21.481], [5.46, 9.317, 23.792], [1.955, 6.792, 23.591], [7.24, 7.669, 18.278], [5.69, 5.441, 19.832], [7.2, 1.575, 25.579], [0.207, 9.63, 25.608], [0.204, 1.574, 25.569], [8.924, 1.292, 21.496], [3.707, 8.2, 24.071], [7.2, 6.833, 25.55], [8.137, 6.003, 17.908], [9.191, 7.948, 19.918], [9.203, 0.016, 19.778], [7.22, 2.724, 22.019], [8.947, 6.789, 23.592], [7.209, 9.63, 25.613], [7.248, 5.426, 21.786], [3.614, 8.028, 21.921], [5.761, 2.592, 19.892], [1.954, 5.541, 25.18], [6.756, 10.485, 18.516], [7.2, 2.946, 24.105], [0.215, 2.698, 21.917], [7.335, 9.115, 19.783], [8.952, 5.54, 25.182], [8.859, 2.744, 20.07], [5.392, 8.273, 20.074], [5.458, 0.278, 25.196], [1.958, 1.536, 23.616], [0.22, 3.92, 20.141], [8.955, 9.318, 23.79], [1.958, 0.278, 25.194], [3.625, 9.15, 18.015], [1.976, 1.355, 21.447], [3.495, 9.121, 19.986], [7.288, 7.96, 21.852], [3.404, 8.171, 14.036], [6.678, 3.938, 15.603], [2.939, 5.892, 15.16], [4.796, 6.662, 17.59], [5.443, 10.02, 16.671], [3.401, 0.372, 15.131], [1.515, 6.888, 17.611], [2.644, 3.086, 11.024], [7.2, 6.321, 15.883], [7.066, 10.449, 13.13], [9.792, 5.657, 16.743], [8.338, 1.689, 18.032], [2.346, 8.171, 10.361], [3.736, 3.943, 19.92], [3.688, 2.595, 21.994], [0.129, 5.378, 21.653], [10.202, 8.62, 15.086], [8.993, 3.224, 15.763], [0.181, 7.917, 22.019], [1.902, 1.183, 17.51], [10.081, 2.751, 13.297]]}, "structure_after_r2SCAN": {"cell_angstrom": [10.5, 10.5, 31.0], "elements": "Si O Si Si Si O O Si O O Si O O O O O Si O Si O O O O Si O Si Si O O O O Si O O O Si Si Si O O O Si Si Si Si O Si O O O O O O Si O O Si O O O O O O O O O Si O O Si O O Hf Hf O O O O Hf O Hf O O O O O O O Hf O O O O Hf Hf O O O Hf Hf O O Hf Hf O O O Hf O O O O O O O Hf Hf O Hf O O O O O O O O Hf O Hf O Hf Hf O O Hf O Hf O Hf O Hf Hf O Sr Sr O Rb Sr O Rb O O Rb O Sr Sr Sr O O Rb O O Rb Rb", "tags": "000101000001100001110101011000110100001110110110101011000011010011101011212221211122111211212222122122212211221122212211112211121211211221221111111111111111111111111", "positions_angstrom": [[4.517, 4.554, 6.367], [3.075, 4.313, 7.061], [4.161, 9.939, 6.384], [4.091, 1.78, 14.572], [8.043, 7.101, 6.45], [4.033, 0.806, 10.455], [4.951, 3.144, 5.711], [3.866, 0.668, 8.865], [1.1, 3.578, 8.727], [8.564, 9.489, 8.816], [5.426, 1.963, 6.728], [10.476, 9.483, 10.626], [9.957, 0.066, 13.052], [9.339, 2.092, 8.456], [1.422, 2.11, 6.62], [8.844, 5.83, 5.854], [1.598, 0.598, 7.201], [5.641, 1.911, 14.963], [3.043, 1.604, 11.571], [8.055, 8.168, 11.083], [9.036, 8.365, 6.512], [4.013, 5.198, 11.6], [6.899, 2.22, 7.293], [7.078, 7.905, 15.162], [2.257, 0.732, 8.679], [5.118, 6.384, 11.314], [9.258, 8.565, 10.082], [7.51, 6.721, 7.948], [4.508, 1.939, 8.082], [8.569, 0.456, 6.559], [4.359, 7.757, 11.523], [7.918, 7.017, 12.283], [5.689, 4.797, 7.474], [1.003, 4.221, 15.608], [2.621, 10.382, 6.165], [6.006, 6.187, 8.246], [9.541, 4.578, 6.569], [8.461, 1.982, 7.074], [3.377, 3.219, 15.078], [5.62, 6.104, 9.769], [10.066, 7.056, 9.836], [9.264, 9.726, 7.349], [2.543, 4.547, 11.748], [10.128, 4.282, 16.594], [1.624, 3.633, 7.174], [1.677, 0.742, 11.656], [0.61, 10.052, 12.141], [5.227, 0.574, 5.913], [9.255, 6.051, 12.083], [0.638, 4.596, 6.31], [1.747, 2.793, 19.96], [5.017, 7.252, 7.526], [1.526, 8.792, 12.574], [2.401, 4.534, 14.863], [9.304, 4.631, 8.203], [4.519, 5.859, 5.376], [5.155, 7.275, 5.899], [0.322, 10.137, 7.393], [7.766, 9.232, 15.711], [3.926, 1.804, 12.873], [6.736, 7.377, 5.515], [6.536, 6.174, 12.107], [4.384, 8.617, 5.478], [4.37, 9.854, 8.024], [7.988, 7.697, 13.691], [9.828, 4.116, 10.551], [10.244, 5.72, 10.854], [8.979, 3.137, 6.052], [1.986, 4.397, 13.226], [10.008, 3.449, 9.088], [1.394, 5.61, 11.028], [5.562, 8.274, 14.756], [3.69, 3.19, 24.156], [1.928, 6.709, 21.519], [8.933, 1.78, 23.671], [3.692, 1.818, 25.631], [1.943, 4.308, 23.854], [1.762, 10.633, 19.961], [0.191, 3.194, 24.152], [7.193, 4.484, 17.953], [5.508, 1.667, 21.568], [1.785, 8.126, 20.036], [5.439, 1.78, 23.67], [3.688, 7.078, 25.602], [8.861, 5.542, 19.773], [0.16, 0.406, 21.954], [7.12, 0.43, 21.351], [1.945, 9.565, 23.842], [5.444, 6.949, 21.502], [3.949, 0.522, 21.023], [7.191, 4.639, 25.675], [1.708, 5.471, 19.77], [3.687, 4.636, 25.677], [0.194, 8.448, 24.123], [5.439, 5.786, 25.24], [8.939, 4.305, 23.86], [10.465, 3.603, 18.0], [3.696, 9.874, 25.661], [8.943, 0.524, 25.248], [0.182, 9.496, 20.539], [5.438, 4.306, 23.865], [0.193, 4.638, 25.669], [7.193, 8.445, 24.127], [7.149, 4.284, 20.395], [0.19, 7.078, 25.594], [5.436, 7.033, 23.648], [3.712, 5.817, 21.656], [8.936, 6.831, 21.553], [5.448, 9.563, 23.846], [1.943, 7.038, 23.644], [7.163, 7.909, 18.23], [5.714, 5.69, 19.891], [7.188, 1.82, 25.632], [0.195, 9.876, 25.661], [0.192, 1.819, 25.622], [8.92, 1.522, 21.57], [3.695, 8.446, 24.124], [7.188, 7.078, 25.603], [8.126, 6.249, 18.019], [9.166, 8.16, 19.91], [9.2, 0.251, 19.815], [7.21, 2.95, 22.066], [8.935, 7.035, 23.645], [7.197, 9.875, 25.666], [7.246, 5.662, 21.866], [3.596, 8.282, 21.934], [5.756, 2.832, 19.951], [1.942, 5.786, 25.233], [6.768, 10.711, 18.532], [7.188, 3.192, 24.158], [0.205, 2.923, 21.96], [7.336, 9.338, 19.841], [8.94, 5.786, 25.235], [8.856, 2.985, 20.134], [5.394, 8.513, 20.103], [5.446, 0.524, 25.25], [1.946, 1.782, 23.669], [0.217, 4.143, 20.229], [8.943, 9.563, 23.843], [1.946, 0.524, 25.247], [3.58, 9.278, 18.018], [1.976, 1.581, 21.509], [3.478, 9.329, 20.038], [7.294, 8.208, 21.861], [3.377, 8.373, 14.261], [6.685, 4.098, 15.713], [3.011, 5.975, 15.117], [4.774, 6.773, 17.686], [5.483, 10.077, 16.798], [3.403, 0.418, 15.047], [1.516, 7.039, 17.725], [2.591, 3.093, 11.015], [7.18, 6.466, 15.887], [7.115, 10.614, 13.342], [9.756, 5.874, 16.779], [8.344, 1.909, 18.144], [2.287, 8.058, 10.495], [3.736, 4.177, 20.026], [3.676, 2.809, 22.034], [0.115, 5.603, 21.712], [10.232, 8.639, 15.228], [8.997, 3.431, 15.779], [0.153, 8.149, 22.052], [2.013, 1.434, 17.646], [10.15, 2.751, 13.494]]}, "run_times": ["melt and quench of 2 cells with the learned potential PET-MAD, 64 runs (165 atoms): 2,137 to 5,387 s each on 4 vCPUs (AMD EPYC, Intel Xeon).", "r²SCAN relaxation, 121 runs (165 atoms): 129 to 1,321 s each on 16 vCPUs (AMD EPYC, Intel Xeon).", "HSE06 single point, 4 runs (165 atoms): 450 to 978 s each on 16 vCPUs (AMD EPYC, Intel Xeon)."]}